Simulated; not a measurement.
{"formula": "AgInO(SO4)", "space_group": "C2/c", "property": "surface energy and band edges", "of": {"face": "(1 1 0)", "termination": "O, with AgOS at 1.37 Å beneath it as cut"}, "method": {"name": "r²SCAN on a slab, with HSE06 for the band edges that are marked so", "program": "dft", "known_error": "In our tests on ten faces, ionisation energies were on average 0.4 eV off in HSE06 and 0.8 in r²SCAN, and up to 1.1 and 1.7 too low (MgO), and seven faces' affinities 0.3 and 0.4 eV off on average, and up to 0.9 and 1.2; the surface energy is untested."}, "notes": ["The cut isn't flat, but goes round some atoms.", "The slab is bare and stoichiometric. A learned potential (PET-OMat) chose its cut and starting positions, from which r²SCAN relaxed it, with its middle held. A reconstruction may have been missed.", "The remaining notes are on the crystal's structure and ground state.", "r²SCAN puts Cu's and Ag's filled d levels too high, so such a compound's gap is typically 0.8 to 1.5 eV too narrow, and can close."], "structure": {"cell": {"a": 7.246, "b": 8.998, "c": 7.271, "beta": 115.96}, "sites": [["Ag", "4e", 0, 0.3325, 0.25], ["In", "4a", 0, 0, 0], ["S", "4e", 0, 0.6738, 0.25], ["O", "4e", 0, 0.0885, 0.25], ["O", "8f", 0.0889, 0.2319, 0.6417], ["O", "8f", 0.1609, 0.4242, 0.8997]], "relaxed_in": "r²SCAN", "starting_structure": "a calculated one from the Alexandria database", "slab": {"atoms": 48, "thickness_A": 15.8, "surface_cell": {"a": 5.78, "b": 7.27, "gamma": 105.9}}}, "values": {"surface_energy_J_per_m2": 0.52, "ionisation_energy_eV": 7.24, "electron_affinity_eV": 5.07, "ionisation_energy_hse06_eV": 8.11, "electron_affinity_hse06_eV": 4.69, "gap_at_face_eV": 2.17, "tensile_surface_stress_averaged_over_directions_N_per_m": 0.7, "outer_atoms_move_out_from_slab_middle_A": {"O": -0.25}}, "ground_state": {"method": "r²SCAN", "program": "dft", "energy_above_hull_meV_per_atom": 58, "magnetic_order": "none"}, "notes_on_the_results": {"notes": ["The cut breaks 9.9 Ag–O (2.50 Å) and 5.0 In–O (2.34 Å) bonds per nm², besides 5.0 Ag–O (2.79 Å) contacts, for the two new faces together."]}, "run_times": {"this_property": ["The learned potential PET-OMat, first guess at the structure, which DFT may not use (16 atoms): 8 s on 4 vCPUs (AMD EPYC).", "The learned potential PET-OMat, screening and relaxations of candidate slabs, 2 runs (at most 128 atoms): 2.0 min (1 face) and 12 min (14 faces) on 16 vCPUs (Intel Xeon).", "r²SCAN relaxation in a fixed cell, 4 runs (cell with vacuum): from 14 s (32 atoms, 9 k-points, 6 steps) to 45 s (64 atoms, 6 k-points, 10 steps) on 16 vCPUs (AMD EPYC), summing to 2.1 min.", "r²SCAN single point, 5 runs (cell with vacuum): from 13 s (64 atoms, 4 k-points) to 37 s (96 atoms, 9 k-points) on 16 vCPUs (AMD EPYC), summing to 98 s.", "r²SCAN single point, 3 runs: from 11 s (16 atoms, 72 k-points) to 21 s (32 atoms, 6 k-points, cell with vacuum) on 4 vCPUs (AMD EPYC), summing to 44 s.", "r²SCAN single point with band energies, 2 runs (cell with vacuum): 33 s (48 atoms, 12 k-points, bands at 29 k-points) and 73 s (96 atoms, 9 k-points, bands at 16 k-points) on 16 vCPUs (AMD EPYC).", "r²SCAN single point with band energies, 2 runs (16 atoms, 45 k-points, bands at 1 k-point): 8 s each on 4 vCPUs (AMD EPYC).", "HSE06 single point with band energies (16 atoms, 45 k-points, bands at 2 k-points): 16 s on 16 vCPUs (AMD EPYC).", "HSE06 single point, 2 runs (cell with vacuum): 26 s (32 atoms, 6 k-points) and 71 s (64 atoms, 4 k-points) on 16 vCPUs (AMD EPYC).", "Together these used 5.7 vCPU-hours.", "These runs were for 2 cuts of its faces together."]}}